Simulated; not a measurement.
{"formula": "NaAg3F4", "space_group": "Pmmn", "property": "refractive index and optical absorption", "method": {"name": "r²SCAN by independent particles, moved to HSE06's gap, without excitons, local fields, phonons or spin–orbit coupling", "program": "dft", "known_error": "In our tests on 54 crystals with direct gaps over 1.2 eV, it missed the refractive index measured below the gap by 3% on average, while Abbe numbers were about a quarter too high, and absorption near the edge was often only half the measured."}, "notes": ["The onsets share the error of HSE06's gap. In our tests on 80 compounds of Cu or Ag, HSE06 missed the measured gap by 0.35 eV on average, and was usually too narrow.", "The remaining notes are on the crystal's structure and ground state.", "r²SCAN puts Cu's and Ag's filled d levels too high, so such a compound's gap is typically 1 to 2 eV too narrow, and can close."], "caution": "Some of these results are doubtful; see the notes after them.", "values": {"refractive_index_at_long_wavelengths": 1.7, "electronic_permittivity": 2.9, "refractive_index_at_589_nm": 1.76, "refractive_index_at_589_nm_by_polarisation": {"along a": 1.78, "along b": 1.77, "along c": 1.73}, "birefringence_at_long_wavelengths": 0.043, "birefringence_at_589_nm": 0.057, "abbe_number": null, "onset_of_direct_absorption_at_1_per_μm_eV": 2.89, "onset_above_band_gap_eV": 0.94, "onset_of_direct_absorption_at_10_per_μm_eV": 3.87, "direct_absorption_at_589_nm_per_μm": 0, "efficiency_of_an_ideal_solar_cell_0.5_μm_thick_by_direct_absorption_percent": 4.2}, "structure": {"origin_choice": 2, "cell": {"a": 4.777, "b": 7.016, "c": 7.66}, "sites": [["Na", "2a", 0.25, 0.25, 0.1921], ["Ag", "2b", 0.25, 0.75, 0.1174], ["Ag", "4e", 0.25, 0.0461, 0.651], ["F", "2a", 0.25, 0.25, 0.907], ["F", "2b", 0.25, 0.75, 0.813], ["F", "4e", 0.25, 0.5131, 0.3482]], "relaxed_in": "r²SCAN", "starting_structure": "a calculated one from the Alexandria database"}, "ground_state": {"method": "r²SCAN", "program": "dft", "energy_above_hull_meV_per_atom": 79, "magnetic_order": "none"}, "notes_on_the_results": {"notes": ["Every transition is moved up by 1.40 eV, which makes the least direct gap 2.63 eV, as in HSE06. The band gap in HSE06 is 1.95 eV, and without phonons nothing is absorbed between the two.", "The transition across r²SCAN's least direct gap, at Γ, is forbidden or nearly so: its Kane energy 2|p|²/m is under 0.01 eV. No transition at that point up to 3.0 eV higher has a mean Kane energy of 1 eV.", "Some polarisation reaches 1 per μm at 2.82 eV, and at 3.02 eV all of them do, a spread of 0.20 eV. By axis, it is first reached at 3.02 eV along a, 2.82 eV along b and 2.92 eV along c.", "Up to 10 eV, the mean ε₂, smoothed by 0.1 eV, has peaks of 1.2 at 4.8 eV, 1.7 at 7.4 eV and 1.7 at 9.4 eV.", "The mean index rises by 0.0574 from 656 to 486 nm, for an Abbe number of 13.2, which doesn't count, since the crystal absorbs at or near those wavelengths.", "Sunlight (AM1.5G) offers 15.8 mA/cm² above the band gap of 1.95 eV, of which a film 500 nm thick on a mirror, with no reflection at its front, absorbs 2.8 by direct transitions. With only the radiative loss of a perfect absorber with that gap, a film's efficiency would be 4.2%. With so indirect a gap a real film also absorbs with a phonon's help, as silicon does, and could be far more efficient. That is as uncertain as the absorption near the edge.", "The shift exceeds the gap that it corrects, so the strength of the absorption near the edge is uncertain."]}, "run_times": {"this_property": ["HSE06 single point (16 atoms, 64 k-points): 44 s on 16 vCPUs (Intel Xeon).", "r²SCAN single point with independent-particle optics (16 atoms, 144 k-points, 72-point k-mesh for the optics, 147 bands, k·p interpolation between the k-points): 2.0 min on 4 vCPUs (Intel Xeon).", "r²SCAN single point with independent-particle optics (16 atoms, 144 k-points, 1 k-point for the optics, 22 empty bands): 48 s on 4 vCPUs (Intel Xeon).", "Together these used 23 vCPU-minutes."]}}